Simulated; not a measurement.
{"property": "how strain changes a hop's barrier", "host": "anatase TiO2", "formula": "TiO2", "defect": "an interstitial Au", "symbol": "Au_i", "method": "Plane-wave PAW DFT, in a supercell of 162 sites with one k-point away from Γ, Gaussian smearing of 0.01 eV and no symmetry, at 0 K and without vibrations, dispersion or spin–orbit coupling. The starts are the lowest form and the highest saddle of the lowest path for long-range travel that a search with elastic bands had found in r²SCAN, without strain and with an older build. r²SCAN relaxed the atoms to 0.005 eV/Å without strain, and to 0.01 at each strain of the series. The saddle, to twice those forces, came from a minimum-mode search that tested its curvature and order once but not its ends, and was mostly followed by relaxations across that mode and our own Newton steps along it. HSE06 and PBEsol each moved the atoms again, without strain. Each method has its own lattice and elastic constants, and its cutoff's middle is 570 eV in r²SCAN, 510 eV in HSE06 and 510 eV in PBEsol. Each relaxed cell was searched for lower electronic states. A strained one starts from the unstrained structure and magnetic order, so another form may come lower under strain. Dipoles come from the stress less the perfect supercell's, averaged over the defect's own symmetry. Charged formation energies have Kumagai and Oba's correction, with r²SCAN's static permittivity and its slope in the strain. Their dipoles take the band edge's own slope, in place of the program's estimated offset. A barrier is a plain difference of energies.", "known_error": "This kind missed its check against measurements. The main methods missed five measured migration volumes, all small, by 93% of their mean size on average. Only one was in a host with a gap, germanium, where r²SCAN has the right sign but over twice the size. No saddle's anisotropy was checked. A migration volume can depend on the supercell's size, mostly in oxides and Ge. In r²SCAN a larger supercell changed 13 of 77 migration volumes by over 10% and 0.5 Å³, with a median of 19% among those. Ten of them were among the 32 in oxides, and two among the five in Ge.", "definitions": "Strain and stress are positive in tension. The conventional cell's a lies along x and its b in the plane of x and y, and tensors are listed as xx, yy, zz, yz, xz and xy. The elastic dipole is minus the formation energy's slope in the strain, with the atoms' chemical potentials fixed. The relaxation volume is that energy's slope in the pressure, where 1 Å³ is 6.24 meV/GPa. It's the crystal's change of volume at a fixed number of sites. An atom's listed neighbours are only its nearest, and may leave out bonds that are over about a tenth longer. A charged defect's values depend on where its electrons go, and have the Fermi level tied to the valence band's top unless they name the conduction band. Where a strain splits either edge, dipoles and slopes take its mean. The barrier is the saddle's energy over the lowest form's, which needn't lie beside it, and leaves out the defect's formation. The migration dipole is the saddle's less the mean over the lowest form's orientations, and a positive migration volume means that pressure raises the barrier. Under biaxial strain the crystal is a film on the named plane with a free face, and under uniaxial stress a bar along the named direction with free sides, both by linear elasticity. Slopes are for the printed orientation under each equivalent plane or direction. The series takes at each sign the one that lowers the energy most, as if the defect could turn, and does so for the form and the saddle separately, so it gives the easiest copy of this hop, which needn't be enough for long-range travel. The barrier's slopes hold only while a strain splits the lowest form's orientations by less than kT.", "notes": ["This host's static permittivity grows quickly under tension, and its inverse is extrapolated linearly, so charged states' values there are less sure.", "This charge needn't be the stable one at a given Fermi level."], "host_crystal": {"space_group": "I4_1/amd", "a_b_c_Å": {"r²SCAN": [3.777, 3.777, 9.581], "HSE06": [3.759, 3.759, 9.586], "PBEsol": [3.77, 3.77, 9.553]}, "volume_per_atom_Å3": {"r²SCAN": 11.39, "HSE06": 11.29, "PBEsol": 11.31}, "bulk_modulus_GPa": {"r²SCAN": 189, "HSE06": 201, "PBEsol": 181}, "elastic_constants_in_r²SCAN_GPa": {"C11": 363, "C12": 159, "C13": 152, "C33": 209, "C44": 51, "C66": 65}, "band_gap_eV": {"r²SCAN": 2.52, "HSE06": 3.71, "PBEsol": 2.1}, "gap_under_pressure_meV_per_GPa": {"r²SCAN": -3.4, "HSE06": -1.3, "PBEsol": -7.5}}, "lowest_form": {"charge": 1, "net_spin_μB": 0, "structure_in_r²SCAN": {"point_group_within_0.1_Å": "mm2", "in_words": "One Au lies between the sites, with 2 O at 2.04 Å and 6 Ti at 2.82 to 2.91 Å. The host's other largest moves are O by 0.45 Å and O by 0.45 Å.", "nearest_atoms_Å": ["Au 0.00 0.00 0.00", "O 2.04 0.00 0.09", "O -2.04 0.00 0.08", "O 0.00 -2.33 -0.75", "O 0.00 2.33 -0.75", "Ti 1.94 2.03 -0.28", "Ti 1.94 -2.03 -0.29", "Ti -1.95 -2.03 -0.29", "Ti -1.95 2.03 -0.28", "Ti 1.92 0.00 2.19", "Ti -1.92 0.00 2.19"]}, "Bader_charges_and_volumes_in_r²SCAN": "Au +0.40 e and 17.9 Å³; the perfect host's O -1.19 e and 13.6 Å³; the perfect host's Ti +2.37 e and 6.9 Å³", "elastic_dipole_eV": {"r²SCAN": [11.7, 15.2, 14.6, 0.0, 0.0, 0.0], "HSE06": [13.0, 15.7, 14.6, 0.0, 0.0, 0.0], "PBEsol": [9.8, 13.9, 13.4, 0.0, 0.0, 0.0]}, "relaxation_volume_Å3": {"r²SCAN": 12.0, "HSE06": 11.6, "PBEsol": 11.5}, "relaxation_volume_with_the_Fermi_level_at_the_conduction_band_Å3": {"r²SCAN": 11.5, "HSE06": 11.4, "PBEsol": 10.3}}, "saddle": {"charge": 1, "net_spin_μB": 0, "structure_in_r²SCAN": {"point_group_within_0.1_Å": "2/m", "in_words": "One Au lies between the sites, with 2 O at 1.99 Å and 4 Ti at 2.66 to 2.67 Å. The host's other largest moves are O by 0.33 Å, O by 0.33 Å, O by 0.33 Å and O by 0.33 Å.", "nearest_atoms_Å": ["Au 0.00 0.00 0.00", "O 1.03 0.00 1.70", "O -1.03 0.00 -1.70", "O 0.94 2.21 -0.85", "O 0.94 -2.21 -0.86", "O -0.94 -2.21 0.85", "O -0.94 2.21 0.86", "Ti 0.99 -2.10 1.30", "Ti -0.99 2.10 -1.30", "Ti 0.99 2.11 1.30", "Ti -0.99 -2.11 -1.30"]}, "Bader_charges_and_volumes_in_r²SCAN": "Au +0.49 e and 17.0 Å³", "elastic_dipole_eV": {"r²SCAN": [7.3, 30.6, 17.0, 0.0, -0.4, 0.0], "HSE06": [8.1, 32.2, 17.4, 0.0, -0.3, 0.0], "PBEsol": [7.2, 28.2, 15.8, 0.0, -0.5, 0.0]}, "relaxation_volume_Å3": {"r²SCAN": 14.9, "HSE06": 14.8, "PBEsol": 14.5}, "relaxation_volume_with_the_Fermi_level_at_the_conduction_band_Å3": {"r²SCAN": 14.4, "HSE06": 14.5, "PBEsol": 13.3}}, "hop": {"largest_moves_between_its_ends": "Au by (1.9, 0.0, -1.9) Å", "barrier_eV": {"r²SCAN": 1.05, "HSE06": 1.09, "PBEsol": 1.06}, "migration_dipole_eV": {"r²SCAN": [-6.2, 17.1, 2.5, 0.0, -0.4, 0.0], "HSE06": [-6.3, 17.9, 2.9, 0.0, -0.3, 0.0], "PBEsol": [-4.7, 16.4, 2.3, 0.0, -0.5, 0.0]}, "migration_volume_Å3": {"r²SCAN": 2.9, "HSE06": 3.2, "PBEsol": 3.0}, "slopes_of_the_barrier": {"meV_per_%_of_biaxial_strain": {"(0 0 1)": {"r²SCAN": -73, "HSE06": -76, "PBEsol": -81}}, "meV_per_%_of_strain_under_uniaxial_stress": {"[1 0 0]": {"r²SCAN": 109, "HSE06": 116, "PBEsol": 90}, "[0 1 0]": {"r²SCAN": -168, "HSE06": -176, "PBEsol": -157}}}, "classical_rates_with_an_assumed_prefactor_of_1e13_per_s": {"at_400_°C": {"log10_of_hops_per_s": {"r²SCAN": 5.1, "HSE06": 4.8, "PBEsol": 5.1}, "factor_at_1_GPa_of_pressure": {"r²SCAN": 0.73, "HSE06": 0.71, "PBEsol": 0.72}, "range_of_the_methods_in_decades": 0.3}}}, "agreement_of_the_methods": "Each of the defect's volumes and slopes has 3 methods. Of the 8 that aren't close to zero, they agree on every sign, and their range is a median 9% of the largest size.", "series_in_r²SCAN": {"hydrostatic_pressure": {"volume_change_%": [-1.5, 0.0, 1.5], "pressure_GPa": [2.9, 0.0, -2.78], "lowest_form": {"mean_distance_from_Au_to_its_2_nearest_O_Å": [2.037, 2.037, 2.037]}, "saddle": {"mean_distance_from_Au_to_its_2_nearest_O_Å": [1.976, 1.985, 1.994]}, "barrier_eV": [1.101, 1.049, 0.997]}, "biaxial_strain_on_(0 0 1)": {"strain_%": [-2.0, -1.0, 0.0, 1.0, 2.0], "stress_GPa": [-5.89, -2.97, 0.0, 3.04, 6.17], "volume_change_per_unit_strain": 0.54, "lowest_form": {"mean_distance_from_Au_to_its_2_nearest_O_Å": [2.018, 2.027, 2.037, 2.048, 2.062]}, "saddle": {"mean_distance_from_Au_to_its_2_nearest_O_Å": [1.991, 1.987, 1.985, 1.981, 1.979]}, "barrier_eV": [1.08, 1.098, 1.049, 0.958, 0.834]}, "uniaxial_stress_along_[1 0 0]_unless_another_is_named": {"strain_%": [-1.0, 0.0, 1.0], "stress_GPa": [-2.46, 0.0, 2.42], "volume_change_per_unit_strain": 0.22, "lowest_form": {"direction": ["[1 0 0]", null, "[0 1 0]"], "mean_distance_from_Au_to_its_2_nearest_O_Å": [2.029, 2.037, 2.037]}, "saddle": {"direction": ["[1 0 0]", null, "[0 1 0]"], "mean_distance_from_Au_to_its_2_nearest_O_Å": [1.984, 1.985, 1.982]}, "barrier_eV": [0.955, 1.049, 0.904]}}, "run_times": ["r²SCAN relaxation and search for lower states of the perfect supercell, in the DFT code (162 atoms): 199 s on 8 vCPUs (AMD EPYC).", "r²SCAN relaxation and search for lower states, in the DFT code (163 atoms): 373 s on 8 vCPUs (AMD EPYC 9755).", "r²SCAN relaxations and searches for lower states under strain of the perfect supercell, in the DFT code, 4 runs (162 atoms): 384 to 749 s each on 8 vCPUs (AMD EPYC).", "r²SCAN relaxations and searches for lower states under strain, in the DFT code (163 atoms): 3,002 s on 8 vCPUs (AMD EPYC 9755).", "r²SCAN saddle search and search for lower states, in the DFT code (163 atoms): 1,519 s on 8 vCPUs (AMD EPYC 9755).", "r²SCAN saddle searches and searches for lower states under strain, in the DFT code (163 atoms): 3,022 s on 8 vCPUs (AMD EPYC 9755).", "HSE06 relaxation and search for lower states of the perfect supercell, in the DFT code (162 atoms): 39 s on one H200.", "HSE06 relaxation and search for lower states, in the DFT code (163 atoms): 38 s on one H100.", "HSE06 saddle search and search for lower states, in the DFT code (163 atoms): 39 s on one H100.", "PBEsol relaxation and search for lower states of the perfect supercell, in the DFT code (162 atoms): 100 s on 8 vCPUs (AMD EPYC).", "PBEsol relaxation and search for lower states, in the DFT code (163 atoms): 182 s on 8 vCPUs (AMD EPYC 9755).", "PBEsol saddle search and search for lower states, in the DFT code (163 atoms): 206 s on 8 vCPUs (AMD EPYC 9755)."]}